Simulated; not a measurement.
{"step": "CH2CHO* + O* → CHCHO* + OH*", "face": "Mo(321)", "about": "Part of a network of reactions for the thermal atomic layer deposition of Mo on itself. The slab was cut from the crystal at rev-vdW-DF2's lattice (a = 3.149 Å), and is 8.2 Å thick, with its lowest 45% of atoms held. It has narrow (110) terraces, between close-packed steps. In rev-vdW-DF2's tests of this slab with Cl, CO and an adatom, a finer k-mesh than the energies' moved an energy of adsorption by up to 0.02 eV (0.9%), a wider cell (where the site was the same) by 0.010 eV (0.5%), and more held layers by 0.007 eV (0.4%), where the percentages are of those energies' mean size.", "method": "Plane-wave PAW DFT in our DFT code. rev-vdW-DF2 made the structures and vibrations, from starts that learned potentials proposed, and r²SCAN+rVV10, optB88-vdW and RPBE are single points on those structures. optB88-vdW is close kin to rev-vdW-DF2, so their agreement shows little, and RPBE has no dispersion, so it binds large fragments too weakly. A star marks what is adsorbed. Each fragment is alone in its cell on a clean face, where a film that grows is crowded and rough. Energies are electronic, with no zero-point energy unless they say so. The slab is Mo66, with its lowest 30 atoms held, in a cell of 1.11 nm² by 25 Å, with a dipole correction. Its k-mesh is 2×2 shifted for structures and 3×3 for energies, which are extrapolated from a Gaussian smearing of 0.2 eV. Each energy had a search for lower electronic states. rev-vdW-DF2's also tested for a magnet, and the other methods have spin only where it found one. Wavenumbers are with the slab held still, so by the reduced mass the stretch of a bond to one of its atoms is too low, by up to about half where that atom is much the lighter. Reactants and products are each at their lowest found, and apart, from runs that aren't among those timed here. Atoms count as bonded within 1.22 times the sum of their covalent radii plus 0.1 Å, and hollows of different stacking aren't told apart.", "search": "The learned potential PET-MAD began 18 scans and 40 guesses with the bonds half made, and refined the lowest, which it also tried at 24 other places. Another learned potential climbed from 32 copies of the lowest tops. DFT tried 2 of the lowest paths, and a lower one may exist. Moves between sites and conformers are taken to be faster than the step. One calculator jumped between all these structures, which is the likely cause of any warning on its trajectory's energy.", "known_errors": ["Against 15 barriers of small molecules on Ru, Rh, Ir and NiAl, derived from measurements (three are those of functionals that match molecular beams, one of them RPBE), the mean absolute error was 0.41 eV (46% of the mean size) in rev-vdW-DF2, 0.50 (55%) in r²SCAN+rVV10, 0.35 (39%) in optB88-vdW and 0.16 (18%) in RPBE. On average rev-vdW-DF2 put the 7 from the gas 0.56 eV (77%) too low, the 5 splittings on the surface 0.29 eV (31%) too low and the 3 recombinations 0.28 eV (22%) too high. In rev-vdW-DF2, 29 differences between them of over 0.2 eV (0.87 on average) were 58% off, and 86% had the right sign. So rev-vdW-DF2 missed our pass mark (0.2 eV and 25%, with differences under 50% off and 85% right in sign). RPBE met it. Trends between faces are barely tested. No measured case had a halogen, a precursor or a large ligand, or was on Mo or a silicide.", "A random 162 steps were searched again on PET-MAD alone, about three times as hard and from another seed. In rev-vdW-DF2 its top was over 0.1 eV lower (about 14% of a typical barrier) in 24, and that much higher in 11. Only 10 of the lower ones were converged saddles that lead to the products, and those were at most 0.5 eV lower.", "As a test of the program alone, VASP made r²SCAN+rVV10 single points on the same structures for 1099 steps of smaller fragments without spin. Its barriers differed from our DFT code's by a mean 0.004 eV (0.6% of their mean size), and by at most 0.03."], "outcome": "The top is a saddle that was converged on DFT's forces, with a negative curvature along its mode. DFT relaxations from its two sides gave the structures before and after it. Those could stop at 0.05 eV/Å, so either may be a shelf and no true minimum.", "top_above_the_reactants_eV": {"rev-vdW-DF2": 1.38, "r²SCAN+rVV10": 1.45, "optB88-vdW": 1.42, "RPBE": 1.43, "range": "0.07 eV, 5% of their mean size (0.07 eV without RPBE)"}, "reaction_energy_eV": {"rev-vdW-DF2": 0.33, "r²SCAN+rVV10": 0.32, "optB88-vdW": 0.31, "RPBE": 0.2, "range": "0.13 eV, 45% of their mean size (0.02 eV without RPBE)", "signs": "agree"}, "rates": {"about": "By transition-state theory, at kT/h over the highest in free energy of the top and the two sides, with no tunnelling, diffusion or count of equivalent paths. Where two fragments meet, a constant is per site, and is to be multiplied by both coverages. The adsorbate's atoms vibrate harmonically on a rigid slab, with imaginary modes and those under 50 cm⁻¹ raised to that, which understates the entropy of what is loosely bound.", "°C": [200, 300, 400], "forward": {"rev-vdW-DF2_zero_point_change_to_the_top_eV": -0.11, "rev-vdW-DF2_prefactor_over_the_top_at_300_°C_per_s": "9.8e+12", "log10_rate_constant_per_s": {"rev-vdW-DF2": [-0.6, 1.8, 3.5], "r²SCAN+rVV10": [-1.3, 1.2, 3.0], "optB88-vdW": [-1.0, 1.5, 3.2], "RPBE": [-1.1, 1.4, 3.1], "range": [0.7, 0.6, 0.5], "range_without_RPBE": [0.7, 0.6, 0.5]}}, "backward": {"rev-vdW-DF2_zero_point_change_to_the_top_eV": -0.11, "rev-vdW-DF2_prefactor_over_the_top_at_300_°C_per_s": "2.5e+12", "log10_rate_constant_per_s": {"rev-vdW-DF2": [2.4, 4.1, 5.3], "r²SCAN+rVV10": [1.6, 3.5, 4.8], "optB88-vdW": [1.7, 3.6, 4.9], "RPBE": [0.4, 2.5, 4.0], "range": [2.0, 1.6, 1.3], "range_without_RPBE": [0.8, 0.6, 0.5]}}}, "in_rev-vdW-DF2": {"apart": {"CH2CHO*": "C to 2 Mo (×2); O to 2 Mo", "O*": "O to 3 Mo", "CHCHO*": "C to 2 Mo (×2); O to 2 Mo", "OH*": "O to 2 Mo"}, "along_the_path": {"before": {"eV_against_the_top_on_the_structures_mesh": -0.97, "parting_C1–H3_Å": 1.1, "forming_H3–O7_Å": 2.17, "bonded": "C to 2 Mo (×2); O to 2 Mo; O to 3 Mo"}, "top": {"eV_against_the_top_on_the_structures_mesh": 0.0, "parting_C1–H3_Å": 1.5, "forming_H3–O7_Å": 1.19, "bonded": "C to 2 Mo (×2); H to 1 Mo; O to 2 Mo; O to 3 Mo"}, "after": {"eV_against_the_top_on_the_structures_mesh": -0.86, "parting_C1–H3_Å": 3.2, "forming_H3–O7_Å": 0.97, "bonded": "C to 2 Mo (×2); O to 2 Mo (×2)"}}, "at_the_top": {"bonds_to_the_slab_Å": {"C1–Mo(s)": [2.26, 2.31], "H3–Mo(s)": [2.14], "C4–Mo(s)": [2.48, 2.67], "O6–Mo(s)": [2.08, 2.2], "O7–Mo(s)": [2.04, 2.1, 2.49]}, "own_bonds_Å": {"C1–H2": 1.1, "C1–C4": 1.43, "C4–H5": 1.1, "C4–O6": 1.39, "H3–O7": 1.19}, "bader_charge_e": -1.89, "bader_charges_e": {"C1": -0.56, "H2": 0.04, "H3": 0.44, "C4": 0.34, "H5": 0.06, "O6": -1.09, "O7": -1.11}, "work_function_eV": {"clean": 4.45, "with_it": 4.45}, "d_band_centre_of_the_bonded_atoms_when_clean_eV": -0.17, "largest_move_of_a_slab_atom_Å": 0.16, "wavenumbers_cm-1": "1317i 132 174 218 266 348 413 442 482 533 656 734 834 915 1096 1132 1174 1320 1358 2996 3025", "structure_Å": "C1 0.00 0.00 1.18; H2 -0.75 -0.67 1.61; H3 1.45 -0.25 1.45; C4 -0.14 1.34 1.66; H5 -0.92 1.60 2.39; O6 0.90 2.25 1.65; O7 2.61 -0.01 1.25; Mo(s) -0.79 1.06 -0.71; Mo(s) 1.14 -0.83 -0.59; Mo(s) 0.23 3.45 0.09; Mo(s) 2.26 1.66 0.02; Mo(s) 4.19 -0.42 0.04"}}, "run_times": ["a search for a fragment's poses with the learned potential PET-MAD (72 atoms): 515 s on 16 vCPUs (Intel Xeon).", "a search for a step's saddles with the learned potential PET-MAD (73 atoms): 1,322 s on 16 vCPUs (AMD EPYC).", "rev-vdW-DF2 search for a saddle and its ends in our DFT code, with the learned potential PET-MAD choosing the steps (73 atoms): 644 s on 16 vCPUs (Intel Xeon).", "rev-vdW-DF2 relaxation of a slab in our DFT code (66 atoms): 29 s on 16 vCPUs (AMD EPYC).", "rev-vdW-DF2 single point on a slab in our DFT code, with a search for lower electronic states, 3 runs (66 to 73 atoms): 16 to 1,326 s each on 16 vCPUs (AMD EPYC, Intel Xeon).", "r²SCAN+rVV10 single point on a slab in our DFT code, with a search for lower electronic states, 2 runs (66 to 73 atoms): 117 to 476 s each on 16 vCPUs (AMD EPYC, Intel Xeon).", "optB88-vdW single point on a slab in our DFT code, with a search for lower electronic states, 2 runs (66 to 73 atoms): 36 to 117 s each on 16 vCPUs (AMD EPYC, Intel Xeon).", "RPBE single point on a slab in our DFT code, with a search for lower electronic states, 2 runs (66 to 73 atoms): 34 to 164 s each on 16 vCPUs (AMD EPYC, Intel Xeon).", "searches for saddles and their ends with a learned potential, and not DFT (73 atoms): 19 s on one shared H100.", "rev-vdW-DF2 force constants of an adsorbate by finite differences in our DFT code, 2 runs (73 atoms): 303 to 2,087 s each on 16 vCPUs (AMD EPYC, Intel Xeon)."]}